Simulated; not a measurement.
{"formula": "Ba4B11O20F", "space_group": "Cmc2_1", "property": "relaxed structure and ground state", "method": {"name": "vdW-DF-cx", "program": "VASP 6.6.1", "in_general": "The crystal is relaxed with density functional theory in VASP, a plane-wave PAW code, using vdW-DF-cx, a nonlocal van der Waals functional, with spin. DFT starts from a learned potential's guess (PET-MAD or PET-OMat) where that lies near the starting structure, and from the starting structure too where the guess goes far. A few collinear magnetic orders are tried wherever a moment survives, and the relaxation keeps the starting symmetry unless such an order lowers it. All this is at 0 K, for perfectly ordered crystals, without zero-point energy, spin–orbit coupling or a Hubbard U. VASP gives the energies, forces and stresses, and our own optimiser moves the atoms and the cell, with the stress corrected for the finite cutoff."}, "values": {"volume_Å3_per_atom": 12.03, "density_g_per_cm3": 3.86, "formation_energy_eV_per_atom": -2.787, "band_gap_eV": 5.16, "least_direct_gap_eV": 5.16, "magnetic_order": "none"}, "structure": {"cell": {"a": 18.877, "b": 10.662, "c": 8.61}, "sites": [["Ba", "4a", 0, 0.0905, 0], ["Ba", "4a", 0, 0.3234, 0.3788], ["Ba", "8b", 0.1736, 0.252, 0.716], ["B", "4a", 0, 0.33, 0.7872], ["B", "8b", 0.0652, 0.4213, 0.0202], ["B", "8b", 0.1477, 0.256, 0.112], ["B", "8b", 0.1634, 0.1017, 0.3253], ["B", "8b", 0.1794, 0.0323, 0.0588], ["B", "8b", 0.1902, 0.4708, 0.0354], ["O", "4a", 0, 0.2396, 0.6771], ["O", "4a", 0, 0.4822, 0.0638], ["O", "8b", 0.0634, 0.3723, 0.8559], ["O", "8b", 0.0796, 0.3165, 0.1252], ["O", "8b", 0.1226, 0.482, 0.5275], ["O", "8b", 0.1406, 0.1439, 0.012], ["O", "8b", 0.1528, 0.082, 0.481], ["O", "8b", 0.167, 0.0016, 0.2256], ["O", "8b", 0.1721, 0.2223, 0.272], ["O", "8b", 0.2029, 0.3426, 0.044], ["O", "8b", 0.2442, 0.4432, 0.5337], ["F", "4a", 0, 0.0857, 0.2979]], "relaxed_in": "vdW-DF-cx", "starting_structure": "a measured one from the Crystallography Open Database", "before_relaxation": {"space_group": "Cmc2_1", "cell": {"a": 18.811, "b": 10.715, "c": 8.603}, "sites": [["Ba", "4a", 0, 0.0865, 0], ["Ba", "4a", 0, 0.3266, 0.3717], ["Ba", "8b", 0.1743, 0.2508, 0.7132], ["B", "4a", 0, 0.3301, 0.7835], ["B", "8b", 0.0645, 0.4166, 0.0134], ["B", "8b", 0.1469, 0.2542, 0.1118], ["B", "8b", 0.1617, 0.0993, 0.3238], ["B", "8b", 0.1805, 0.0322, 0.059], ["B", "8b", 0.1903, 0.4664, 0.0361], ["O", "4a", 0, 0.2413, 0.6697], ["O", "4a", 0, 0.4785, 0.0554], ["O", "8b", 0.0621, 0.3686, 0.8509], ["O", "8b", 0.079, 0.3133, 0.1162], ["O", "8b", 0.1223, 0.4896, 0.5211], ["O", "8b", 0.143, 0.1431, 0.0106], ["O", "8b", 0.1534, 0.0794, 0.4788], ["O", "8b", 0.1665, 0.0025, 0.2238], ["O", "8b", 0.168, 0.2201, 0.2725], ["O", "8b", 0.2033, 0.3413, 0.0495], ["O", "8b", 0.2431, 0.4474, 0.5357], ["F", "4a", 0, 0.0881, 0.2976]]}}, "measured": ["Measured at an unlisted temperature: a = 18.811 Å, b = 10.715 Å and c = 8.603 Å (Wu et al., Journal of the American Chemical Society, 2013; COD 4119492). The relaxed volume is 0.1% smaller. In the measured cell, the relaxed fractional coordinates put every atom within 0.09 Å of its measured place."], "notes_on_the_results": {"notes": ["Relaxed Ba₄B₁₁O₂₀F: space group Cmc2_1, 72 atoms in the primitive cell, 12.03 Å³ per atom, 3.86 g/cm³", "Neighbours: Ba1 has 2 F at 2.56 and 2.57 Å and 5 O (2 at 2.72, 2 at 3.04 and 1 at 3.20 Å) [4 more O at 3.43 to 3.46 Å]. Ba2 has 7 O (4 at 2.61 to 2.72 and 3 at 3.14 to 3.20 Å) and 1 F at 2.63 Å [4 more O at 3.46 to 3.55 Å]. Ba3 has 10 O at 2.71 to 3.30 Å [2 more O at 3.77 to 3.84 Å]. B1, B4 and B6 have 3 O at 1.35 to 1.41 Å. B2, B3 and B5 have 4 O at 1.44 to 1.51 Å. O1 has 1 B at 1.35 Å and 4 Ba (1 at 2.72, 1 at 3.20 and 2 at 3.30 Å). O2, O3, O7, O8 and O11 have 2 B at 1.37 to 1.51 Å (116 to 127° apart) and 1 Ba at 2.61 to 2.90 Å. O4 has 2 B at 1.44 and 1.46 Å (117° apart) and 2 Ba at 2.65 and 3.04 Å. O5 and O10 have 2 B at 1.37 to 1.51 Å (115 to 120° apart) and 2 Ba at 2.94 to 3.14 Å. O6 has 2 B at 1.45 and 1.48 Å (117° apart) and 2 Ba at 2.72 and 2.87 Å. O9 has 2 B at 1.37 and 1.50 Å (120° apart) and 1 Ba at 2.96 Å. F has 3 Ba (1 at 2.56, 1 at 2.57 and 1 at 2.63 Å). The shortest Ba–B distance is 3.14 Å.", "DFT ends in this structure both from the starting structure and from a learned potential's guess.", "Formation energy: −2.787 eV per atom, from bcc Ba (space group Im-3m), α-rhombohedral B (space group R-3m), O₂ molecules and F₂ molecules.", "Magnetism: no moments survive from a start with parallel spins.", "Band gap (vdW-DF-cx): 5.16 eV, direct, at Γ. The valence bands are as high at a point near k = (0, 0, 0.25), to within 0.01 eV. Here k is in the reciprocal axes of the conventional cell."]}, "run_times": {"this_calculation": ["The learned potential PET-MAD, first guess at the structure, which DFT may not use (72 atoms): 32 s on 4 vCPUs (AMD EPYC).", "VASP, vdW-DF-cx single point, 3 runs (72 atoms): from 8.0 min (9 k-points, spin-polarised, light settings) to 17 min (36 k-points) on 32 vCPUs, summing to 34 min.", "The learned potential PET-OMat, finite-difference Hessian to precondition DFT's relaxation, 2 runs (72 atoms): 31 to 41 s each on 4 vCPUs.", "VASP, vdW-DF-cx relaxation, 2 runs (72 atoms): 23 min (6 k-points, 5 steps) and 26 min (9 k-points, 7 steps) on 32 vCPUs.", "VASP, vdW-DF-cx single point with band energies (72 atoms, 16 k-points, bands at 51 k-points): 40 min on 32 vCPUs (Intel Xeon).", "Together these used 66 vCPU-hours."]}}